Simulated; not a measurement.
{"formula": "TaRu7", "space_group": "P-6m2", "property": "dilute substitutional solute", "of": {"solute": "Mg"}, "method": {"name": "r²SCAN supercell, relaxed in a fixed cell and corrected for its strain", "program": "dft", "known_error": "In pure non-magnetic metals, plain r²SCAN missed 22 measured heats of solution by 0.13 eV on average and up to 0.5, 32 changes of volume by 0.6 Å³ and up to 3.8, with transition metals' the worst, and 18 bindings with a vacancy by 0.07 eV and up to 0.2, and all three heats at saturation were 0.3 to 0.7 eV too high; no compound was checked."}, "notes": ["One atom of Mg took the place of one of Ru or Ta in a supercell of 48 atoms that repeats every 9.5 Å, and the atoms were relaxed in the fixed cell. Each of four unlike sites was calculated.", "No site between the atoms was calculated. Each relaxation kept its starting symmetry, so a lower form with less would have been missed. Zero-point motion and the entropy of vibrations are left out.", "An element's sites are numbered in the order in which the structure lists them.", "The values leave out spin–orbit coupling."], "values": {"replaces": "Ru", "site": ["Ru", "3j", 0.4965, 0.5035, 0], "heat_of_solution_from_its_element_eV": 0.6, "chemical_potential_of_the_replaced_atom_for_that_heat_from_its_element_eV": 0.0, "heat_of_solution_at_saturation_eV": 1.33, "change_of_volume_Å3_per_solute_atom": 2.6}, "structure": {"cell": {"a": 5.467, "c": 4.331}, "sites": [["Ta", "1a", 0, 0, 0], ["Ru", "1d", "1/3", "2/3", 0.5], ["Ru", "3j", 0.4965, 0.5035, 0], ["Ru", "3k", 0.8284, 0.1716, 0.5]], "relaxed_in": "r²SCAN", "starting_structure": "an ordered model of a disordered alloy, made by putting other elements into a structure from the Materials Project or the Crystallography Open Database and relaxing it with the learned potential PET-OMat"}, "ground_state": {"method": "r²SCAN", "program": "dft", "energy_above_hull_meV_per_atom": 39, "magnetic_order": "none"}, "notes_on_the_results": {"notes": ["Its heat of solution on Ru2 is 0.60 eV, counted from hcp Mg (space group P6_3/mmc). That is for the growth of the host that favours the solute most, with a chemical potential, counted from the element at 0 K, of 0.00 eV for Ru, in equilibrium with solid Ta₃Ru₅ (structure by analogy). It would be 0.76 eV on Ru3, 0.86 eV on Ru1 and 0.98 eV on Ta, in the growth that favours each. At saturation the heat on Ru2 is 1.33 eV, with chemical potentials, counted from the elements at 0 K, of −0.74 eV for Mg and 0.00 eV for Ru, in equilibrium with elemental Ru and solid MgTa₂Ru₃ from Alexandria. That heat depends on how stable solid MgTa₂Ru₃ really is, for which only a predicted structure was used. The higher that is, the less dissolves. The host lies 39 meV per atom above its competing phases, which set the chemical potentials. Its own atoms' are on average that much higher, and one element's may be several times that, which would shift the heats.", "Relaxing moves the nearest atoms: 10 Ru by 0.04 Å outwards on average; 2 Ta by 0.08 Å outwards on average. By the cell's stress and the host's bulk modulus, each atom of Mg would swell the crystal by 2.6 Å³, or 19% of a mean atom's volume. No moment was put on the solute."]}, "run_times": {"this_property": ["Choice of a supercell: 2 s on 16 vCPUs (AMD EPYC).", "r²SCAN single point, 2 runs (8 atoms, 1,296 k-points): 54 to 67 s each on 4 vCPUs.", "r²SCAN single point, 9 runs: from 8 s (8 atoms, 1,296 k-points) to 4.8 min (48 atoms, 6×6×6 k-mesh) on 16 vCPUs (AMD EPYC), summing to 18 min.", "r²SCAN relaxation in a fixed cell, 8 runs (48 atoms, 3×3×3 k-mesh): from 34 s (5 steps) to 72 s (4 steps) on 16 vCPUs (AMD EPYC), summing to 6.7 min.", "Together these used 6.6 vCPU-hours.", "Its runs, timed or not, include those on the perfect crystal, but not any shared ones behind its elements' energies and its competing phases."]}}